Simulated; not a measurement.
{"formula": "SmNbO4", "space_group": "C2/c", "property": "relaxed structure and ground state", "method": {"name": "PBE", "program": "our DFT code", "in_general": "The crystal is relaxed with density functional theory in our DFT code, a plane-wave PAW code, using PBE, a GGA functional, with spin. DFT starts from a learned potential's guess (PET-MAD or PET-OMat) where that lies near the starting structure, and from the starting structure too where the guess goes far. A few collinear magnetic orders are tried wherever a moment survives, and the relaxation keeps the starting symmetry unless such an order lowers it. All this is at 0 K, for perfectly ordered crystals, without zero-point energy, spin–orbit coupling, a Hubbard U or long-range dispersion forces.", "caveats": ["Holding 4f in the core can leave false steps in formation energy against La and Lu, which keep it in the valence. We haven't measured them in PBE. A frozen 4f shell overstates the lanthanides' contraction. In our r²SCAN tests against measured cells, insulators' volumes were typically 2% too large with Pr or Nd and 1 to 2% too small with Dy to Tm, against 0.5% too large with Y, La or Lu.", "Our PAW files hold the 4f electrons of Sm in the core, as those of a trivalent ion, so its 4f moments and levels are left out unless a method treats that shell by name."]}, "notes": ["Sm is calculated as trivalent, with its 4f electrons held in the core, so their moment and levels are left out. Its PAW file is pslibrary's, regenerated by Quantum ESPRESSO 7.5's atomic code with an added f projector that was set by agreement with VASP.", "Holding 4f in the core can leave false steps in formation energy against La and Lu, which keep it in the valence. We haven't measured them in PBE. A frozen 4f shell overstates the lanthanides' contraction. In our r²SCAN tests against measured cells, insulators' volumes were typically 2% too large with Pr or Nd and 1 to 2% too small with Dy to Tm, against 0.5% too large with Y, La or Lu."], "values": {"volume_Å3_per_atom": 13.32, "density_g_per_cm3": 6.39, "formation_energy_eV_per_atom": -3.136, "band_gap_eV": 3.82, "least_direct_gap_eV": 3.82, "magnetic_order_without_4f_moments": "none"}, "structure": {"cell": {"a": 7.338, "b": 11.347, "c": 5.224, "beta": 132.7}, "sites": [["Sm", "4e", 0, 0.1272, 0.25], ["Nb", "4e", 0, 0.6128, 0.25], ["O", "8f", 0.1567, 0.2914, 0.6592], ["O", "8f", 0.2479, 0.4651, 0.183]], "relaxed_in": "PBE", "starting_structure": "a calculated one from the Materials Project", "before_relaxation": {"space_group": "C2/c", "cell": {"a": 7.21, "b": 11.226, "c": 5.167, "beta": 131.41}, "sites": [["Sm", "4e", 0, 0.1289, 0.25], ["Nb", "4e", 0, 0.606, 0.25], ["O", "8f", 0.1562, 0.2908, 0.6606], ["O", "8f", 0.2443, 0.4679, 0.1991]]}}, "notes_on_the_results": {"notes": ["Relaxed SmNbO₄: space group C2/c, 12 atoms in the primitive cell, 13.32 Å³ per atom, 6.39 g/cm³", "Neighbours: Sm has 8 O (2 at 2.41, 2 at 2.42 and 4 at 2.46 Å) [SmO₈ triangular dodecahedron]. Nb has 6 O (2 at 1.86, 2 at 1.90 and 2 at 2.66 Å) [NbO₄ tetrahedron, angles 103 to 125°; 2 more O at 3.07 Å]. O1 has 1 Nb at 1.86 Å and 2 Sm at 2.41 and 2.46 Å. O2 has 2 Nb at 1.90 and 2.66 Å and 2 Sm at 2.42 and 2.46 Å. The shortest Nb–Nb distance is 3.66 Å, Sm–Nb 3.67 Å and Sm–Sm 3.88 Å.", "Formation energy: −3.136 eV per atom, from rhombohedral Sm (space group R-3m), bcc Nb (space group Im-3m) and O₂ molecules.", "Magnetism: no moments survive from a start with parallel spins. Sm's 4f moment is left out, since its 4f electrons are held in the core.", "Band gap (PBE): 3.82 eV, direct, at the zone-boundary point k = (0, 1, 0). The valence bands are as high at Γ, to within 0.01 eV. Here k is in the reciprocal axes of the conventional cell."]}, "run_times": {"this_calculation": ["The learned potential PET-OMat, first guess at the structure, which DFT may not use (12 atoms): 9 s on 4 vCPUs (AMD EPYC).", "Our DFT code, PBE single point, 2 runs (12 atoms): 6 s (60 k-points, spin-polarised) and 6 s (245 k-points) on 4 vCPUs (AMD EPYC).", "Our DFT code, PBE relaxation (12 atoms, 60 k-points, 12 steps): 26 s on 4 vCPUs (AMD EPYC).", "Our DFT code, PBE single point with band energies, 2 runs (12 atoms, 60 k-points): 5 s (bands at 55 k-points) and 8 s (bands at 124 k-points) on 4 vCPUs (AMD EPYC).", "Together these used 4.0 vCPU-minutes."]}}